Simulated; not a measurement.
{"formula": "BiGaCl4", "space_group": "C2/c", "property": "orbital make-up of the electronic states", "method": {"name": "r²SCAN+rVV10, with Löwdin's projections of the states", "program": "our DFT code", "known_error": "In our tests on 61 crystals, our DFT code and VASP agreed within 0.05 eV on a centre and 1 point on a share nine times in ten, but another choice of orbitals often changes a share by 10 to 60% of itself, and typically moves a centre by 0.1 eV, or by 0.3 for an early metal's d and 0.7 for a metal's p."}, "notes": ["Our DFT code projects the states on free atoms' orbitals, made orthogonal by Löwdin's method, and our own script averages over energy, so counts and shares are approximate.", "A shell's centre is the mean energy of the middle 80% of its filled states, over all its element's atoms, and its marks are the means around their 10% and 90% points. Its count includes its share of the bonds, so a formally empty shell has one too.", "Energies are from the valence-band top, and states are counted down to −17 eV. A shell may have gaps between its marks, so its centre is a mean and needn't be a level. Weight in a distant band can pull a mark far out, and the centre too.", "The shares of the highest filled and the lowest empty state are means over any states that are degenerate with them. Those within 0.3 eV can differ, since a flatter band nearby can outweigh that state.", "The rest of the states lies in shells that aren't named, such as most elements' outer s, or in no orbital, as between the atoms.", "These states are calculated without spin–orbit coupling, which would split Bi 6p.", "The remaining notes are on the crystal's structure and ground state.", "Without spin–orbit coupling, the gap in r²SCAN+rVV10 of a compound of Pb, Bi or Po can be far wider than the real one, as it is in PbTe and Bi₂Te₃.", "With spin–orbit coupling a gap in r²SCAN+rVV10 is usually too narrow, so it needn't be nearer the real one than the gap without."], "values": {"filled_shells": {"Ga 4s": {"electrons_per_atom": 2.0, "centre_eV": -2.4, "lower_mark_eV": -4.6, "upper_mark_eV": -0.1}, "Ga 4p": {"electrons_per_atom": 0.8, "centre_eV": null, "lower_mark_eV": null, "upper_mark_eV": -1.9}, "Bi 6s": {"electrons_per_atom": 2.0, "centre_eV": -9.48, "lower_mark_eV": -13.5, "upper_mark_eV": -2.1}, "Bi 6p": {"electrons_per_atom": 1.8, "centre_eV": null, "lower_mark_eV": null, "upper_mark_eV": -3.2}, "Cl 3p": {"electrons_per_atom": 5.4, "centre_eV": -2.43, "lower_mark_eV": -4.2, "upper_mark_eV": -1.1}}, "shares_within_0.3_eV_of_the_valence_band_top_percent": {"Cl 3p": 53, "Ga 4s": 42, "Bi 6s": 2, "Bi 6p": 1, "Ga 4p": 1, "the rest": 2}, "shares_within_0.3_eV_of_the_conduction_band_bottom_percent": {"Bi 6p": 52, "Ga 4p": 21, "Cl 3p": 15, "the rest": 11}, "shares_of_the_highest_filled_state_percent": {"Cl 3p": 56, "Ga 4s": 39, "Bi 6s": 3, "the rest": 1}, "shares_of_the_lowest_empty_state_percent": {"Bi 6p": 52, "Ga 4p": 22, "Cl 3p": 13, "the rest": 12}}, "structure": {"cell": {"a": 7.603, "b": 17.118, "c": 6.53, "beta": 117.59}, "sites": [["Ga", "4e", 0, 0.191, 0.25], ["Bi", "4e", 0, 0.4284, 0.25], ["Cl", "8f", 0.2295, 0.4477, 0.7145], ["Cl", "8f", 0.2365, 0.3193, 0.228]], "relaxed_in": "r²SCAN+rVV10", "starting_structure": "a guess, made by putting other elements into a known structure and scaling its cell"}, "ground_state": {"method": "r²SCAN+rVV10", "program": "our DFT code", "energy_above_hull_meV_per_atom": 170, "magnetic_order": "none"}, "notes_on_the_results": {"notes": ["Part of Ga 4p lies far down, among the s bands, which pull its lower mark down to −14.9 eV, and can pull its centre too, which comes out at −5.07 eV, so neither is given as a value.", "Part of Bi 6p lies far down, among the s bands, which pull its lower mark down to −14.8 eV, and can pull its centre too, which comes out at −5.19 eV, so neither is given as a value."]}, "run_times": {"this_property": ["Our DFT code, r²SCAN+rVV10 single point with density of states (12 atoms, 5×5×5 k-mesh, 10×10×10 k-mesh for the density of states): 88 s on 16 vCPUs (Intel Xeon)."]}}